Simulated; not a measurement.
{"formula": "MnNi5Rh4", "space_group": "C2/m", "property": "Bader charges", "method": {"name": "r²SCAN, with Bader's analysis of the density", "program": "our DFT code", "known_error": "In our tests on over 100 crystals, our DFT code's and VASP's mean charges of an element differed by 0.01 e in the median, and by about 0.3 e at most, in perchlorates, where our DFT code's match a calculation with all the electrons."}, "notes": ["Sites are numbered by element in the order of the structure's list, and are given only where an element's atoms differ by 0.05 e or more.", "A Bader charge is not an oxidation state: in a salt it's usually smaller, and in an alloy it also counts how the atoms share the space.", "Our own script averages the atoms' charges, and gives any maximum of the density on a bond between two like atoms of a non-metal or metalloid to those atoms.", "Electrons between the atoms, as in an electride, count as an atom's unless the density has a maximum there.", "The remaining notes are on the crystal's structure and ground state.", "r²SCAN can give a metal moments that are too large, or that the real one lacks, and can choose the wrong order."], "caution": "The crystal's structure or ground state is in some doubt; see the notes after the results.", "values": {"mean_charges_e": {"Mn": 0.81, "Ni": 0.1, "Rh": -0.33}, "charges_of_unlike_sites_e": {"Ni1": 0.03, "Ni2": 0.18, "Ni3": 0.06, "Rh1": -0.26, "Rh2": -0.39}, "mean_basin_volumes_Å3": {"Mn": 10.0, "Ni": 10.8, "Rh": 14.8}}, "structure": {"cell": {"a": 13.252, "b": 3.668, "c": 5.192, "beta": 101.78}, "sites": [["Mn", "2a", 0, 0, 0], ["Ni", "2c", 0, 0, 0.5], ["Ni", "4i", 0.1992, 0, 0.5998], ["Ni", "4i", 0.4002, 0, 0.2047], ["Rh", "4i", 0.2015, 0, 0.1037], ["Rh", "4i", 0.4005, 0, 0.6863]], "relaxed_in": "r²SCAN", "starting_structure": "a calculated one from the Alexandria database"}, "ground_state": {"method": "r²SCAN", "program": "our DFT code", "energy_above_hull_meV_per_atom": 58, "magnetic_order": "ferromagnetic"}, "notes_on_the_results": {"notes": ["The remaining notes are on the crystal's structure and ground state.", "The ground state leaves out spin–orbit coupling, which is strong on Rh, and can change or remove the moments, and with them the order and any gap."]}, "run_times": {"this_property": ["Our DFT code, r²SCAN single point with Bader charges (10 atoms, 756 k-points, spin-polarised): 1.9 min on 16 vCPUs (Intel Xeon)."]}}